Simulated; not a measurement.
{"formula": "Mg3InGa", "space_group": "P2_1/m", "property": "orbital make-up of the electronic states", "method": {"name": "r²SCAN, with Löwdin's projections of the states", "program": "our DFT code", "known_error": "In our tests on 61 crystals, our DFT code and VASP agreed within 0.05 eV on a centre and 1 point on a share nine times in ten, but another choice of orbitals often changes a share by 10 to 60% of itself, and typically moves a centre by 0.1 eV, or by 0.3 for an early metal's d and 0.7 for a metal's p."}, "notes": ["Our DFT code projects the states on free atoms' orbitals, made orthogonal by Löwdin's method, and our own script averages over energy, so counts and shares are approximate.", "A shell's centre is the mean energy of the middle 80% of its filled states, over all its element's atoms, and its marks are the means around their 10% and 90% points. Its count includes its share of the bonds, so a formally empty shell has one too.", "Energies are from the Fermi level, and states are counted down to −17 eV. A shell may have gaps between its marks, so its centre is a mean and needn't be a level. Weight in a distant band can pull a mark far out, and the centre too.", "Densities of states are of both spins, and are converged to about 5%, except beside narrow peaks and in dips. Those at the Fermi level are averaged over about 0.1 eV, so beside a steep edge they take in its tail.", "The rest of the states lies in shells that aren't named, such as most elements' outer s, or in no orbital, as between the atoms. Most metals' empty p shells aren't projected on, so their neighbours' counts and shares take in part of that weight.", "These states are calculated without spin–orbit coupling, which would split In 5p."], "values": {"filled_shells": {"In 5s": {"electrons_per_atom": 1.5, "centre_eV": -5.6, "lower_mark_eV": -8.4, "upper_mark_eV": -1.4}, "In 5p": {"electrons_per_atom": 3.0, "centre_eV": -3.01, "lower_mark_eV": -6.7, "upper_mark_eV": -0.7}, "Ga 4s": {"electrons_per_atom": 1.6, "centre_eV": -5.81, "lower_mark_eV": -8.5, "upper_mark_eV": -1.4}, "Ga 4p": {"electrons_per_atom": 2.9, "centre_eV": -2.93, "lower_mark_eV": -6.3, "upper_mark_eV": -0.6}}, "states_at_the_fermi_level_per_eV_per_atom": 0.32, "mean_states_per_eV_per_atom_in_ranges_from_the_fermi_level": {"−1.5 to 0 eV": 0.34, "−0.3 to 0 eV": 0.3, "0 to 0.3 eV": 0.37, "0 to 1.5 eV": 0.41}, "shares_at_the_fermi_level_percent": {"Ga 4p": 25, "In 5p": 23, "In 5s": 7, "Ga 4s": 6, "the rest": 39}, "states_at_the_fermi_level_per_eV_per_atom_of_its_element": {"In 5s": 0.1, "In 5p": 0.36, "Ga 4s": 0.096, "Ga 4p": 0.41}}, "structure": {"cell": {"a": 5.232, "b": 5.097, "c": 8.301, "beta": 107.58}, "sites": [["Mg", "2e", 0.0106, 0.25, 0.3895], ["Mg", "2e", 0.6147, 0.25, 0.6044], ["Mg", "2e", 0.8064, 0.25, 0.9981], ["In", "2e", 0.2128, 0.25, 0.796], ["Ga", "2e", 0.4146, 0.25, 0.2098]], "relaxed_in": "r²SCAN", "starting_structure": "a calculated one from the Alexandria database"}, "ground_state": {"method": "r²SCAN", "program": "our DFT code", "energy_above_hull_meV_per_atom": 65, "magnetic_order": "none"}, "notes_on_the_results": {"notes": ["Within 1.5 eV of the Fermi level the density of states, per eV and atom and averaged over about 0.1 eV, is highest (0.46) at +0.70 eV. Within 1.5 eV of the Fermi level it is lowest (0.29) at −0.15 eV.", "The remaining notes are on the crystal's structure and ground state.", "The crystal's relaxation began in space group P2_1 with 10 atoms in the primitive cell, and ended within 0.03 Å of the higher symmetry of space group P2_1/m."]}, "run_times": {"this_property": ["Our DFT code, r²SCAN single point with density of states (10 atoms, 245 k-points, 1,521-point k-mesh for the density of states): 43 s on 16 vCPUs (Intel Xeon)."]}}